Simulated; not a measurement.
{"formula": "Ca2AgSb", "space_group": "Fm-3m", "property": "band gap", "method": {"name": "HSE06, without phonons or spin–orbit coupling, but for the values that name the coupling", "program": "dft", "known_error": "In our tests HSE06 closed several narrow gaps, of up to 0.3 eV, and an optical one of 0.75 eV. A zero can also be false where the real crystal has a lower symmetry."}, "notes": ["The change that spin–orbit coupling makes to the gap is from HSE06 made self-consistent with it.", "A gap that the coupling opens usually lies between inverted bands."], "caution": "The crystal's structure or ground state is in some doubt; see the notes after the results.", "structure": {"cell": {"a": 7.476}, "sites": [["Ca", "8c", 0.25, 0.25, 0.25], ["Ag", "4a", 0, 0, 0], ["Sb", "4b", 0.5, 0.5, 0.5]], "relaxed_in": "r²SCAN+rVV10", "starting_structure": "a calculated one from the Alexandria database"}, "values": {"band_gap_eV": 0.0, "band_gap_with_spin_orbit_eV": 0.07}, "ground_state": {"method": "r²SCAN+rVV10", "program": "dft", "energy_above_hull_meV_per_atom": 106, "band_gap_eV": 0.0, "band_gap_with_spin_orbit_eV": 0.0, "magnetic_order": "none"}, "notes_on_the_results": {"notes": ["The bands touch, cross or nearly do, so any gap is under 0.05 eV.", "The band edges aren't followed once the gap has closed, so how far the bands overlap or have crossed is unknown.", "The remaining notes are on the crystal's structure and ground state.", "The ground state's bands, in r²SCAN+rVV10, touch or overlap only slightly, and that functional can close a real gap."]}, "run_times": {"this_property": ["HSE06 single point with band energies, 4 runs (4 atoms, 5×5×5 k-mesh): from 11 s (bands at 3 k-points) to 19 s (bands at 7 k-points) on 16 vCPUs (AMD EPYC), summing to 57 s.", "HSE06+SOC single point with band energies, 8 runs (4 atoms, 5×5×5 k-mesh): from 83 s (bands at 11 k-points) to 3.8 min (bands at 15 k-points) on 16 vCPUs, summing to 16 min.", "Together these used 4.5 vCPU-hours."]}}